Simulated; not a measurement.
{"formula": "CeMgPt", "space_group": "P-62m", "property": "electric field gradients and quadrupole couplings", "method": {"name": "r²SCAN", "program": "dft", "known_error": "These runs use the DFT code's usual PAW data, as the ground state did."}, "notes": ["The gradients are for atoms at rest. Vzz is the tensor's principal value of largest size. A coupling is the size of eQVzz/h, for the isotope's tabulated quadrupole moment Q (Stone, IAEA, INDC(NDS)-0833, 2021). A site's number counts its element's sites in the structure's order.", "Spin–orbit coupling is left out, which can move the gradients at and beside Ce and Pt. In our tests it moved some heavy elements' by next to nothing, and Bi's in Bi₂Se₃ by over half.", "The gradients are those of the magnetic state, whose order, uneven filling of the orbitals or slight distortion can give a site a gradient or an asymmetry that the structure's symmetry forbids. Where it makes a site's atoms differ, the largest is given. An NQR line leaves out the hyperfine field of that order, which would split it.", "The remaining notes are on the crystal's structure and ground state.", "r²SCAN leaves the 4f electron of trivalent Ce at the Fermi level, which can make an insulator a metal. A partly filled 4f shell has several states in r²SCAN, and a calculation can end in one that is up to 0.1 eV per atom above the lowest.", "r²SCAN can give a metal moments that are too large, or that the real one lacks, and can choose the wrong order."], "caution": "Some of these results are doubtful; see the notes after them.", "structure": {"cell": {"a": 7.594, "c": 4.099}, "sites": [["Ce", "3f", 0.4158, 0, 0], ["Mg", "3g", 0.7637, 0, 0.5], ["Pt", "1a", 0, 0, 0], ["Pt", "2d", "1/3", "2/3", 0.5]], "relaxed_in": "r²SCAN", "starting_structure": "a measured one from the Crystallography Open Database"}, "values": {"sites": {"Ce": {"Vzz_1e21_V_per_m2": null}, "Mg": {"Vzz_1e21_V_per_m2": 0.82, "asymmetry": 0.38, "isotope": "25Mg", "quadrupole_coupling_size_MHz": 3.95, "highest_NQR_line_MHz": 1.15}, "Pt1": {"Vzz_1e21_V_per_m2": 7.46, "asymmetry": 0.02, "Vzz_axis": "along c"}, "Pt2": {"Vzz_1e21_V_per_m2": 27.3, "asymmetry": 0.0, "Vzz_axis": "along c"}}}, "ground_state": {"method": "r²SCAN", "program": "dft", "energy_above_hull_meV_per_atom": 0, "magnetic_order": "ferromagnetic", "kind_of_order_is_decided_in_this_method": false}, "notes_on_the_results": {"notes": ["In 10²¹ V/m², Vzz comes out as −3.41 (asymmetry 0.45) at Ce. That isn't given as a value, since the f shell may be partly filled, and this calculation can't be relied on for which of its orbitals are filled.", "By Löwdin's projections in the DFT code, Pt1's d orbitals hold 9.31 electrons, and dxy + dx²−y² − (dxz + dyz)/2 − dz² is −0.08, with z along the axis of Vzz; Pt2's d orbitals hold 9.07 electrons, and dxy + dx²−y² − (dxz + dyz)/2 − dz² is +0.04, with z along the axis of Vzz. These counts move charge from anions to cations, so they compare only between sites with like neighbours, and to about 0.03 electron. A positive imbalance makes Vzz more positive, but uneven p orbitals, which aren't counted, often outweigh it.", "The gradient at Pt1 and Pt2 is what is left of large parts that cancel.", "At Mg, a coarser mesh of k-points may change the gradient by up to a quarter, or by 0.04 × 10²¹ V/m² where it is small.", "We haven't compared a gradient at Pt1 and Pt2 with measurement, so the known error doesn't cover it.", "The remaining notes are on the crystal's structure and ground state.", "The magnetic order is undecided, since the lowest states are too close to rank with confidence."]}, "run_times": {"this_property": ["r²SCAN single point with electric field gradients (18 atoms, 480 k-points, spin-polarised): 15 min on 16 vCPUs (Intel Xeon).", "r²SCAN single point with electric field gradients on a coarser k-mesh as a check (18 atoms, 224 k-points, spin-polarised): 4.6 min on 16 vCPUs (Intel Xeon).", "r²SCAN single point, with its SCF unconverged (18 atoms, 224 k-points, spin-polarised): 19 min on 16 vCPUs (AMD EPYC).", "r²SCAN single point (18 atoms, 224 k-points, spin-polarised): 34 min on 32 vCPUs (AMD EPYC).", "Together these used 28 vCPU-hours."]}}